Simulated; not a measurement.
{"formula": "GaSe", "space_group": "P-6m2", "property": "phonon spectrum", "method": {"name": "harmonic phonons by finite displacements in r²SCAN+rVV10", "program": "The DFT code for the forces and phonopy 4.13 for the interpolation, with our own scripts for the force constants and sums", "known_error": "In our tests of r²SCAN on insulators without moments, the highest optical frequency at Γ, without any longitudinal shift, was typically 1.3% from the measured one (91 crystals) and the entropy at 298 K 1.2% (62), with nine in ten within about 6 and 4%, but one soft polar mode was 30% too low."}, "notes": ["The force constants are from frozen waves at 8 distinct wavevectors, on a superlattice that is at least 15 Å across.", "The LO–TO splitting is from Born charges and ε∞ found by perturbation theory with r²SCAN.", "The sums over the modes are given whether or not the crystal survives to each temperature, and leave out anharmonicity and thermal expansion.", "An instability between the calculated wavevectors could be missed, as could a weak one to a uniform strain.", "The Debye temperature is that of a Debye spectrum with the same mean frequency, and can lie far from the usual one, which rests on the sound waves.", "The dispersion's lines are in the reciprocal axes of the conventional cell, and run from Γ up to the wave that doubles the primitive cell. A point with * is interpolated, which is least sure for the lowest branches, and can make a real mode imaginary. At ζ = 0 the longitudinal modes have their shift for that direction.", "The remaining notes are on the crystal's structure and ground state.", "The gap in r²SCAN+rVV10 is typically 20 to 30% too narrow, by our tests."], "values": {"has_imaginary_modes": false, "highest_frequency_cm-1": 310, "optical_frequencies_at_gamma_cm-1": [19, 19, 35, 57, 57, 59, 59, 129, 135, 207, 207, 209, 209, 213, 213, 214, 214, 239, 247, 309, 310], "frequencies_at_zone_boundary_cm-1": {"A": [13, 13, 13, 13, 24, 24, 58, 58, 58, 58, 132, 132, 208, 208, 208, 208, 213, 213, 214, 214, 247, 247, 309, 310], "M": [66, 68, 73, 74, 76, 77, 92, 94, 126, 128, 166, 168, 203, 205, 210, 212, 216, 217, 234, 236, 237, 240, 300, 300], "L": [67, 67, 72, 74, 76, 78, 93, 93, 127, 127, 167, 168, 204, 204, 210, 211, 216, 217, 235, 235, 238, 239, 300, 300]}, "dispersion_cm-1": {"(ζ, 0, 0)": {"ζ = 0": [0, 0, 0, 19, 19, 35, 57, 57, 59, 59, 129, 135, 207, 207, 209, 209, 213, 214, 214, 239, 247, 252, 309, 310], "ζ = 1/8*": [22, 30, 36, 36, 56, 57, 66, 68, 83, 85, 127, 132, 206, 208, 208, 209, 212, 213, 230, 236, 244, 251, 306, 306], "ζ = 1/4": [47, 51, 54, 57, 80, 81, 83, 87, 113, 117, 134, 136, 199, 200, 204, 205, 210, 211, 239, 243, 245, 248, 301, 301], "ζ = 3/8*": [64, 66, 67, 70, 76, 82, 90, 92, 123, 127, 154, 159, 203, 205, 206, 208, 209, 211, 239, 240, 241, 244, 300, 300], "ζ = 1/2": [66, 68, 73, 74, 76, 77, 92, 94, 126, 128, 166, 168, 203, 205, 210, 212, 216, 217, 234, 236, 237, 240, 300, 300]}, "(ζ, ζ, 0)": {"ζ = 0": [0, 0, 0, 19, 19, 35, 57, 57, 59, 59, 129, 135, 207, 207, 209, 209, 213, 214, 214, 239, 247, 252, 309, 310], "ζ = 1/6*": [52, 53, 72, 73, 78, 83, 97, 97, 113, 118, 136, 138, 199, 200, 207, 208, 213, 214, 237, 241, 242, 245, 299, 299], "ζ = 1/4": [66, 70, 72, 72, 98, 99, 117, 118, 123, 126, 152, 154, 202, 203, 212, 214, 218, 220, 229, 232, 232, 235, 296, 296], "ζ = 1/3*": [66, 66, 80, 80, 108, 108, 125, 126, 126, 128, 157, 158, 203, 203, 219, 219, 222, 223, 224, 225, 226, 227, 294, 295], "ζ = 1/2": [66, 68, 73, 74, 76, 77, 92, 94, 126, 128, 166, 168, 203, 205, 210, 212, 216, 217, 234, 236, 237, 240, 300, 300]}, "(0, 0, ζ)": {"ζ = 0": [0, 0, 0, 19, 19, 35, 57, 57, 59, 59, 129, 135, 207, 207, 209, 209, 213, 213, 214, 214, 247, 247, 309, 310], "ζ = 1/8*": [4, 4, 7, 18, 18, 34, 57, 57, 59, 59, 129, 135, 207, 207, 209, 209, 213, 213, 214, 214, 247, 247, 309, 310], "ζ = 1/4*": [7, 7, 13, 17, 17, 32, 57, 57, 59, 59, 130, 134, 208, 208, 209, 209, 213, 213, 214, 214, 247, 247, 309, 310], "ζ = 3/8*": [10, 10, 15, 15, 19, 29, 58, 58, 59, 59, 131, 133, 208, 208, 209, 209, 213, 213, 214, 214, 247, 247, 309, 310], "ζ = 1/2": [13, 13, 13, 13, 24, 24, 58, 58, 58, 58, 132, 132, 208, 208, 208, 208, 213, 213, 214, 214, 247, 247, 309, 310]}}, "density_of_states": {"bin_width_cm-1": 20, "percent_of_modes": [0, 2, 4, 15, 9, 6, 9, 4, 1, 1, 23, 12, 6, 0, 6, 3]}, "mean_frequency_cm-1": 164, "mean_frequency_by_element_cm-1": {"Ga": 173, "Se": 155}, "debye_temperature_of_the_mean_frequency_K": 315, "widest_gap_cm-1": 42, "branch_groups": [{"branches": 12, "range_cm-1": [0, 168], "kinetic_energy_percent": {"Se": 55, "Ga": 45}}, {"branches": 10, "range_cm-1": [198, 252], "kinetic_energy_percent": {"Se": 50, "Ga": 50}}, {"branches": 2, "range_cm-1": [294, 310], "kinetic_energy_percent": {"Ga": 84, "Se": 16}}], "zero_point_energy_meV_per_atom": 30.5, "vibrational_free_energy_meV_per_atom": {"50 K": 30, "100 K": 25, "200 K": 5, "298 K": -26, "600 K": -165, "1000 K": -409}, "vibrational_entropy_J_per_K_mol_atoms": {"50 K": 4.4, "100 K": 12.6, "200 K": 26.0, "298 K": 35.0, "600 K": 51.9, "1000 K": 64.5}, "isochoric_heat_capacity_J_per_K_mol_atoms": {"50 K": 7.9, "100 K": 15.9, "200 K": 21.8, "298 K": 23.4, "600 K": 24.6, "1000 K": 24.8}, "isochoric_specific_heat_at_298_K_J_per_g_K": 0.315, "mean_on_site_force_constant_N_per_m": {"Ga": 152, "Se": 134}, "rms_displacement_along_one_axis_at_298_K_Å": {"Ga": 0.107, "Se": 0.103}, "rms_displacement_along_one_axis_at_0_K_Å": {"Ga": 0.045, "Se": 0.043}, "rms_displacement_by_axis_at_298_K_Å": {"Ga": {"c": 0.116, "perpendicular to c": 0.102}, "Se": {"c": 0.117, "perpendicular to c": 0.096}}}, "measured": ["The measured heat capacity is about 23.95 J/(K·mol of atoms), at 300 K (quoted by Fernelius, Wright Laboratory report WL-TR-94-4013, 1994).", "The measured standard entropy is 35.85 J/(K·mol of atoms), at 298 K (quoted by Gutiérrez et al., ACS Applied Nano Materials, 2023).", "The measured highest Raman-active phonon that isn't an LO mode is 308 cm⁻¹, by Raman spectroscopy, on a bulk crystal (quoted by Rakhlin et al., arXiv:2310.01979, 2023).", "A measured heat capacity is at constant pressure, and so tends to lie above one at constant volume. It also includes any share of the spins and of the conduction electrons.", "A measured entropy includes any share of the spins and of the conduction electrons, and what expansion adds, which a value at a fixed volume leaves out.", "A measured frequency includes anharmonicity, which a harmonic one leaves out, and a mode that the measurement doesn't see can lie higher.", "Measured on GaSe (hexagonal, P63/mmc): Debye temperature 190 K (0 K).", "Measured: heat capacity 47.9 J/(mol K) (calorimetry 60-300 K).", "Measured: highest zone-centre phonon 308 cm⁻¹ (ε, 298 K, A1' mode, Raman).", "Measured: standard entropy 71.7 J/(mol K), or 35.85 J/(K·mol of atoms) (298 K, low-temperature calorimetry).", "Measured: standard entropy 71.7 J/(mol K) (298 K, low-temperature calorimetry)."], "structure": {"cell": {"a": 3.755, "c": 16.06}, "sites": [["Ga", "2g", 0, 0, 0.0757], ["Ga", "2h", "1/3", "2/3", 0.4243], ["Se", "2g", 0, 0, 0.3523], ["Se", "2i", "2/3", "1/3", 0.1478]], "relaxed_in": "r²SCAN+rVV10", "starting_structure": "a measured one from the Crystallography Open Database"}, "ground_state": {"method": "r²SCAN+rVV10", "program": "dft", "energy_above_hull_meV_per_atom": 0, "magnetic_order": "none"}, "notes_on_the_results": {"notes": ["The optical frequencies at Γ are without the shift of the longitudinal modes, which takes none above the highest.", "The zone's boundary is listed only where a wave doubles the cell. The softest mode there has 53% of its kinetic energy on Se and 47% on Ga, and moves the atoms mostly perpendicular to c."]}, "run_times": {"this_property": ["r²SCAN+rVV10 single point, 9 runs (8 atoms, 128 k-points): 18 to 33 s each on 4 vCPUs (AMD EPYC), summing to 4.5 min.", "r²SCAN+rVV10 single point, 48 runs: from 15 s (16 atoms, 64 k-points) to 44 s (32 atoms, 32 k-points) on 16 vCPUs (AMD EPYC), summing to 23 min.", "r²SCAN DFPT permittivity and Born charges with their ground state (8 atoms, 128 k-points, 432-point k-mesh for the density and further k-points of its own for the field's response): 27 s on 16 vCPUs (AMD EPYC).", "phonopy, phonon spectrum and thermal properties from given force constants (8 atoms): 2 s on 4 vCPUs (Intel Xeon).", "phonopy, phonon density of states from given force constants (8 atoms): 2 s on 4 vCPUs (Intel Xeon).", "phonopy, phonon dispersion from given force constants (8 atoms): 1 s on 4 vCPUs (Intel Xeon).", "Together these used 6.5 vCPU-hours."]}}